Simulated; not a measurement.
{"formula": "BiAsO3", "space_group": "P2_1/c", "property": "infrared spectrum", "method": {"name": "r²SCAN+rVV10, from the harmonic vibrations at Γ and the Born charges, with the response to a field in r²SCAN", "program": "dft", "known_error": "In our tests of r²SCAN on 200 measured infrared and Raman lines of 41 crystals, half of the frequencies were within 1.6% and nine in ten within 7%, soft ones worst, but no intensity was compared with a measurement."}, "notes": ["By symmetry, the optical modes are 15Ag + 15Bg, seen in Raman spectra alone; and 14Au + 13Bu, seen in infrared spectra alone.", "Only a few kinds of bond are examined in naming a mode's motion, so it may also stretch others.", "The lines are at their harmonic, transverse frequencies. Stability away from Γ wasn't calculated. Intensities are areas, averaged over directions and for a mole of the formula as it's written. A relative one has the largest as 100, and is null where symmetry forbids the line. Brackets give the direction of the field that is absorbed. Only the main shares of the kinetic energy are given.", "The values leave out spin–orbit coupling.", "The remaining notes are on the crystal's structure and ground state.", "Without spin–orbit coupling, a wide gap in r²SCAN+rVV10 of an oxide of Bi is typically within about 10% of the measured edge of absorption.", "With spin–orbit coupling a gap in r²SCAN+rVV10 is usually too narrow, so it needn't be nearer the real one than the gap without."], "caution": "Some of these results are doubtful; see the notes after them.", "values": {"infrared_active_lines": 27, "strongest_line_cm-1": 469, "its_intensity_km_per_mol": 830, "total_intensity_km_per_mol": 4373, "highest_polar_longitudinal_frequency_cm-1": 751, "lines": [{"frequency_cm-1": 38, "symmetry": "Au (∥ b)", "relative_intensity": 2, "raman_active": false, "kinetic_energy": "Bi 57%, As 25%, O 18%"}, {"frequency_cm-1": 45, "symmetry": "Ag", "relative_intensity": null, "raman_active": true, "kinetic_energy": "Bi 79%"}, {"frequency_cm-1": 50, "symmetry": "Ag", "relative_intensity": null, "raman_active": true, "kinetic_energy": "Bi 73%, As 15%"}, {"frequency_cm-1": 56, "symmetry": "Au (∥ b)", "relative_intensity": 0, "raman_active": false, "kinetic_energy": "Bi 72%, As 20%"}, {"frequency_cm-1": 66, "symmetry": "Bg", "relative_intensity": null, "raman_active": true, "kinetic_energy": "Bi 74%, As 16%"}, {"frequency_cm-1": 69, "symmetry": "Bg", "relative_intensity": null, "raman_active": true, "kinetic_energy": "Bi 86%"}, {"frequency_cm-1": 69, "symmetry": "Bu (⊥ b)", "relative_intensity": 2, "raman_active": false, "kinetic_energy": "Bi 85%"}, {"frequency_cm-1": 73, "symmetry": "Ag", "relative_intensity": null, "raman_active": true, "kinetic_energy": "Bi 80%"}, {"frequency_cm-1": 79, "symmetry": "Bg", "relative_intensity": null, "raman_active": true, "kinetic_energy": "Bi 70%, As 22%"}, {"frequency_cm-1": 113, "symmetry": "Ag", "relative_intensity": null, "raman_active": true, "kinetic_energy": "As 47%, O 36%, Bi 17%", "motion": "shifts AsO₃ groups"}, {"frequency_cm-1": 124, "symmetry": "Bg", "relative_intensity": null, "raman_active": true, "kinetic_energy": "O 55%, As 38%"}, {"frequency_cm-1": 127, "symmetry": "Au (∥ b)", "relative_intensity": 12, "raman_active": false, "kinetic_energy": "Bi 45%, O 38%, As 17%"}, {"frequency_cm-1": 129, "symmetry": "Bu (⊥ b)", "relative_intensity": 30, "raman_active": false, "kinetic_energy": "As 39%, Bi 36%, O 26%", "motion": "shifts AsO₃ groups"}, {"frequency_cm-1": 137, "symmetry": "Au (∥ b)", "relative_intensity": 8, "raman_active": false, "kinetic_energy": "O 58%, As 25%, Bi 17%"}, {"frequency_cm-1": 144, "symmetry": "Au (∥ b)", "relative_intensity": 0, "raman_active": false, "kinetic_energy": "As 55%, O 28%, Bi 18%", "motion": "shifts AsO₃ groups"}, {"frequency_cm-1": 147, "symmetry": "Bg", "relative_intensity": null, "raman_active": true, "kinetic_energy": "As 41%, O 38%, Bi 22%", "motion": "shifts AsO₃ groups"}, {"frequency_cm-1": 155, "symmetry": "Bu (⊥ b)", "relative_intensity": 4, "raman_active": false, "kinetic_energy": "As 61%, O 31%", "motion": "shifts AsO₃ groups"}, {"frequency_cm-1": 159, "symmetry": "Bg", "relative_intensity": null, "raman_active": true, "kinetic_energy": "O 73%, As 22%"}, {"frequency_cm-1": 161, "symmetry": "Bu (⊥ b)", "relative_intensity": 7, "raman_active": false, "kinetic_energy": "As 52%, Bi 25%, O 23%"}, {"frequency_cm-1": 163, "symmetry": "Ag", "relative_intensity": null, "raman_active": true, "kinetic_energy": "As 61%, O 36%", "motion": "shifts AsO₃ groups"}, {"frequency_cm-1": 164, "symmetry": "Au (∥ b)", "relative_intensity": 3, "raman_active": false, "kinetic_energy": "O 60%, As 24%, Bi 16%"}, {"frequency_cm-1": 170, "symmetry": "Ag", "relative_intensity": null, "raman_active": true, "kinetic_energy": "O 83%", "motion": "turns AsO₃ groups"}, {"frequency_cm-1": 180, "symmetry": "Ag", "relative_intensity": null, "raman_active": true, "kinetic_energy": "As 49%, O 30%, Bi 21%", "motion": "shifts AsO₃ groups"}, {"frequency_cm-1": 185, "symmetry": "Bg", "relative_intensity": null, "raman_active": true, "kinetic_energy": "As 48%, O 29%, Bi 23%"}, {"frequency_cm-1": 192, "symmetry": "Bu (⊥ b)", "relative_intensity": 7, "raman_active": false, "kinetic_energy": "O 94%", "motion": "turns AsO₃ groups"}, {"frequency_cm-1": 254, "symmetry": "Ag", "relative_intensity": null, "raman_active": true, "kinetic_energy": "O 73%, As 18%"}, {"frequency_cm-1": 272, "symmetry": "Bg", "relative_intensity": null, "raman_active": true, "kinetic_energy": "O 72%, As 24%", "motion": "turns AsO₃ groups"}, {"frequency_cm-1": 277, "symmetry": "Au (∥ b)", "relative_intensity": 0, "raman_active": false, "kinetic_energy": "O 69%, As 26%", "motion": "turns AsO₃ groups"}, {"frequency_cm-1": 278, "symmetry": "Bu (⊥ b)", "relative_intensity": 13, "raman_active": false, "kinetic_energy": "O 75%, As 16%"}, {"frequency_cm-1": 305, "symmetry": "Bg", "relative_intensity": null, "raman_active": true, "kinetic_energy": "O 80%, As 17%"}, {"frequency_cm-1": 317, "symmetry": "Au (∥ b)", "relative_intensity": 15, "raman_active": false, "kinetic_energy": "O 84%"}, {"frequency_cm-1": 320, "symmetry": "Bu (⊥ b)", "relative_intensity": 1, "raman_active": false, "kinetic_energy": "O 85%", "motion": "bends AsO₃ groups"}, {"frequency_cm-1": 324, "symmetry": "Ag", "relative_intensity": null, "raman_active": true, "kinetic_energy": "O 85%"}, {"frequency_cm-1": 352, "symmetry": "Au (∥ b)", "relative_intensity": 11, "raman_active": false, "kinetic_energy": "O 87%"}, {"frequency_cm-1": 352, "symmetry": "Ag", "relative_intensity": null, "raman_active": true, "kinetic_energy": "O 84%", "motion": "turns AsO₃ groups"}, {"frequency_cm-1": 359, "symmetry": "Bu (⊥ b)", "relative_intensity": 45, "raman_active": false, "kinetic_energy": "O 82%", "motion": "turns AsO₃ groups"}, {"frequency_cm-1": 367, "symmetry": "Bg", "relative_intensity": null, "raman_active": true, "kinetic_energy": "O 84%", "motion": "stretches Bi–O"}, {"frequency_cm-1": 429, "symmetry": "Bu (⊥ b)", "relative_intensity": 2, "raman_active": false, "kinetic_energy": "O 98%", "motion": "bends AsO₃ groups"}, {"frequency_cm-1": 439, "symmetry": "Ag", "relative_intensity": null, "raman_active": true, "kinetic_energy": "O 94%", "motion": "bends AsO₃ groups"}, {"frequency_cm-1": 449, "symmetry": "Au (∥ b)", "relative_intensity": 41, "raman_active": false, "kinetic_energy": "O 78%, As 20%", "motion": "bends AsO₃ groups"}, {"frequency_cm-1": 465, "symmetry": "Bg", "relative_intensity": null, "raman_active": true, "kinetic_energy": "O 94%", "motion": "bends AsO₃ groups"}, {"frequency_cm-1": 469, "symmetry": "Bu (⊥ b)", "relative_intensity": 100, "raman_active": false, "kinetic_energy": "O 81%, As 19%", "motion": "bends AsO₃ groups"}, {"frequency_cm-1": 470, "symmetry": "Ag", "relative_intensity": null, "raman_active": true, "kinetic_energy": "O 84%, As 16%", "motion": "bends AsO₃ groups"}, {"frequency_cm-1": 476, "symmetry": "Au (∥ b)", "relative_intensity": 0, "raman_active": false, "kinetic_energy": "O 95%", "motion": "bends AsO₃ groups"}, {"frequency_cm-1": 489, "symmetry": "Bg", "relative_intensity": null, "raman_active": true, "kinetic_energy": "O 84%", "motion": "bends AsO₃ groups"}, {"frequency_cm-1": 597, "symmetry": "Bu (⊥ b)", "relative_intensity": 92, "raman_active": false, "kinetic_energy": "O 87%", "motion": "stretches As–O antisymmetrically"}, {"frequency_cm-1": 597, "symmetry": "Au (∥ b)", "relative_intensity": 24, "raman_active": false, "kinetic_energy": "O 86%", "motion": "stretches As–O antisymmetrically"}, {"frequency_cm-1": 599, "symmetry": "Ag", "relative_intensity": null, "raman_active": true, "kinetic_energy": "O 85%", "motion": "stretches As–O antisymmetrically"}, {"frequency_cm-1": 612, "symmetry": "Ag", "relative_intensity": null, "raman_active": true, "kinetic_energy": "O 88%", "motion": "stretches As–O antisymmetrically"}, {"frequency_cm-1": 613, "symmetry": "Bg", "relative_intensity": null, "raman_active": true, "kinetic_energy": "O 88%", "motion": "stretches As–O antisymmetrically"}, {"frequency_cm-1": 617, "symmetry": "Bu (⊥ b)", "relative_intensity": 38, "raman_active": false, "kinetic_energy": "O 88%", "motion": "stretches As–O antisymmetrically"}, {"frequency_cm-1": 627, "symmetry": "Au (∥ b)", "relative_intensity": 36, "raman_active": false, "kinetic_energy": "O 86%", "motion": "stretches As–O antisymmetrically"}, {"frequency_cm-1": 673, "symmetry": "Bg", "relative_intensity": null, "raman_active": true, "kinetic_energy": "O 89%", "motion": "stretches As–O antisymmetrically"}, {"frequency_cm-1": 710, "symmetry": "Au (∥ b)", "relative_intensity": 19, "raman_active": false, "kinetic_energy": "O 92%", "motion": "stretches As–O symmetrically"}, {"frequency_cm-1": 725, "symmetry": "Ag", "relative_intensity": null, "raman_active": true, "kinetic_energy": "O 90%", "motion": "stretches As–O symmetrically"}, {"frequency_cm-1": 729, "symmetry": "Bu (⊥ b)", "relative_intensity": 13, "raman_active": false, "kinetic_energy": "O 89%", "motion": "stretches As–O symmetrically"}, {"frequency_cm-1": 739, "symmetry": "Bg", "relative_intensity": null, "raman_active": true, "kinetic_energy": "O 89%", "motion": "stretches As–O symmetrically"}]}, "structure": {"cell": {"a": 4.479, "b": 12.333, "c": 6.717, "beta": 126.4}, "sites": [["Bi", "4e", 0.195, 0.1465, 0.1725], ["As", "4e", 0.2698, 0.0793, 0.727], ["O", "4e", 0.0474, 0.5736, 0.6963], ["O", "4e", 0.0908, 0.1907, 0.5185], ["O", "4e", 0.3999, 0.6504, 0.494]], "relaxed_in": "r²SCAN+rVV10", "starting_structure": "a calculated one from the Alexandria database"}, "ground_state": {"method": "r²SCAN+rVV10", "program": "dft", "energy_above_hull_meV_per_atom": 0, "magnetic_order": "none"}, "notes_on_the_results": {"notes": ["The second strongest line, at 597 cm⁻¹, is 92% as strong as the strongest, so a small error could make them change places.", "The Born charges, as means over directions and each element's atoms, are 4.45 for Bi, 2.77 for As and −2.41 for O. A line's dipole needn't follow from the mean Born charges, since their principal values run from 2.03 to 3.69 for As and from −3.82 to −1.17 for O."]}, "run_times": {"this_property": ["r²SCAN+rVV10 finite-difference Γ-point phonons with their ground state (20 atoms, 30 k-points): 2.1 min on 16 vCPUs (Intel Xeon).", "r²SCAN DFPT permittivity and Born charges with their ground state (20 atoms, 30 k-points, further k-points of its own for the field's response): 19 s on 16 vCPUs (AMD EPYC).", "Together these used 38 vCPU-minutes."]}}